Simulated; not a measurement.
{"formula": "Y2Mn2C3", "space_group": "C2/m", "property": "Bader charges", "method": {"name": "r²SCAN, with Bader's analysis of the density", "program": "our DFT code", "known_error": "In our tests on over 100 crystals, our DFT code's and VASP's mean charges of an element differed by 0.01 e in the median, and by about 0.3 e at most, in perchlorates, where our DFT code's match a calculation with all the electrons."}, "notes": ["Sites are numbered by element in the order of the structure's list, and are given only where an element's atoms differ by 0.05 e or more.", "A Bader charge is not an oxidation state: in a salt it's usually smaller, and in an alloy it also counts how the atoms share the space.", "Our own script averages the atoms' charges, and gives any maximum of the density on a bond between two like atoms of a non-metal or metalloid to those atoms.", "Electrons between the atoms, as in an electride, count as an atom's unless the density has a maximum there.", "The remaining notes are on the crystal's structure and ground state.", "r²SCAN can give a metal moments that are too large, or that the real one lacks, and can choose the wrong order."], "structure": {"cell": {"a": 10.329, "b": 3.363, "c": 6.19, "beta": 123.27}, "sites": [["Y", "4i", 0.4265, 0, 0.6664], ["Mn", "4i", 0.1995, 0, 0.0826], ["C", "2a", 0, 0, 0], ["C", "4i", 0.1922, 0, 0.7433]], "relaxed_in": "r²SCAN", "starting_structure": "a calculated one from the Open Quantum Materials Database"}, "values": {"mean_charges_e": {"Y": 1.75, "Mn": 0.76, "C": -1.68}, "charges_of_unlike_sites_e": {"C1": -1.72, "C2": -1.66}, "mean_basin_volumes_Å3": {"Y": 13.9, "Mn": 10.1, "C": 13.9}}, "ground_state": {"method": "r²SCAN", "program": "our DFT code", "energy_above_hull_meV_per_atom": 59, "magnetic_order": "antiferromagnetic"}, "notes_on_the_results": {"notes": ["The remaining notes are on the crystal's structure and ground state.", "Another structure of this formula, one built by analogy with a form of Y₂Cr₂C₃, in space group C2/m too but with its atoms arranged differently, lies 31 meV per atom below the crystal."]}, "run_times": {"this_property": ["Our DFT code, r²SCAN single point with Bader charges (7 atoms, 1,080 k-points, spin-polarised): 45 s on 16 vCPUs (AMD EPYC)."]}}